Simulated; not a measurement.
{"formula": "SrNb2O6", "space_group": "P6_3/mcm", "property": "relaxed structure and formation energy", "method": {"name": "r²SCAN", "program": "dft", "known_error": "On oxides and halides in our tests, it missed measured formation enthalpies by 0.07 eV per atom and volumes by 1% on average. Its competing phases and elements may have used any of our builds. Put on one zero, their energies agreed within 0.13 meV per atom in nine of ten, but about one magnetic run in fifty ended in another state."}, "notes": ["A learned potential took the relaxation's first steps, and DFT finished it. No distortion of lower symmetry was looked for, except any that an order of spins or orbitals brings, so the crystal may be unstable against one.", "The hull is built from a list of measured and predicted phases of these elements, in the same method. Most of those were relaxed by a learned potential and then loosely by DFT, which in a few left the potential's cell as it was.", "In our tests the cohesive energies of 22 transition metals missed by 0.4 eV per atom on average, and a compound carries its elements' errors in proportion.", "The formation energy is relative to fcc Sr (ferromagnetic in r²SCAN, unlike the real metal; the moments lower that metal by about 8 meV per Sr atom), bcc Nb and O₂ molecules.", "In a wide-gap oxide of Ti, V, Nb, Ta, Mo or W, the gap in r²SCAN is typically 0 to 15% below the measured edge of absorption, by our tests."], "caution": "Some of these results are doubtful; see the notes after them.", "values": {"formation_energy_eV_per_atom": -3.092, "energy_above_hull_meV_per_atom": 39, "cohesive_energy_eV_per_atom": 6.62, "band_gap_eV": 4.16, "gap_is_direct": false, "least_direct_gap_eV": 4.19, "density_g_per_cm3": 4.71, "volume_Å3_per_atom": 14.48, "magnetic_order": "none", "dimensions_of_bonding": 3, "is_polar": false, "nearest_neighbours_Å": {"Nb–O": 1.99, "Sr–O": 2.56}, "neighbours": {"Sr": "6 O at 2.56 Å [SrO₆ trigonal prism]", "Nb": "6 O at 1.99 Å [NbO₆ octahedron, angles 79 to 97°]", "O": "2 Nb at 1.99 Å (101° apart) and 1 Sr at 2.56 Å"}, "shortest_distances_of_other_pairs_Å": {"Nb–Nb": 3.06}, "lowest_mixture_of_other_formulas": [{"formula": "SrNb4O11", "space_group": "P6_322", "share_of_atoms": 0.593, "formation_energy_eV_per_atom": -3.028, "structure_is_by_analogy": true}, {"formula": "Sr2Nb2O7", "space_group": "Cmc2_1", "share_of_atoms": 0.407, "formation_energy_eV_per_atom": -3.201, "structure_is_from": "the Materials Project"}], "energy_above_that_mixture_meV_per_atom": 6}, "measured": ["Measured on SrNb2O6 (P21/c): band gap 4.18 eV (powder, UV-vis diffuse reflectance absorption edge).", "Measured on SrNb2O6 (monoclinic, P21/c): density 5.11 g/cm³ (298 K).", "Measured on SrNb2O6 (P21/c): density 5.174 g/cm³ (from XRD lattice parameters).", "Measured on SrNb2O6 (P21/c): volume 13.18 Å³/atom (diffraction)."], "structure": {"cell": {"a": 5.301, "c": 10.715}, "sites": [["Sr", "2a", 0, 0, 0.25], ["Nb", "4d", "1/3", "2/3", 0], ["O", "12k", 0.3802, 0, 0.1023]], "relaxed_in": "r²SCAN", "before_relaxation": {"source": "a calculated one from the Open Quantum Materials Database", "space_group": "P6_3/mcm", "cell": {"a": 5.304, "c": 10.55}, "sites": [["Sr", "2a", 0, 0, 0.25], ["Nb", "4d", "1/3", "2/3", 0], ["O", "12k", 0.3754, 0, 0.1053]]}}, "notes_on_the_results": {"notes": ["Through its 6 O, Sr shares corners with 12 Nb. Through its 6 O, Nb shares edges with 3 Nb, and corners with 6 Sr.", "The crystal lies 39 meV per atom above another structure of this formula, a measured one (COD 1530911) in space group P2_1/c. That structure has a formation energy of −3.131 eV per atom and 13.3 Å³ per atom, and is listed with 36 atoms in its primitive cell. On its own mesh of k-points, that structure's gap is 3.5 eV in r²SCAN.", "No moments survive from a start with parallel spins.", "The band gap is indirect, from Γ to M. The least direct gap lies at M."]}, "run_times": {"relaxation_and_ground_state": ["The learned potential PET-MAD, first guess at the structure, which DFT may not use (18 atoms): 13 s on 4 vCPUs (AMD EPYC).", "r²SCAN single point, 2 runs (18 atoms): 12 s (75 k-points, spin-polarised) and 19 s (196 k-points) on 4 vCPUs (AMD EPYC).", "r²SCAN relaxation (18 atoms, 75 k-points, 6 steps): 14 s on 4 vCPUs (AMD EPYC).", "r²SCAN single point with band energies, 2 runs (18 atoms, 75 k-points): 11 s (bands at 18 k-points) and 16 s (bands at 37 k-points) on 4 vCPUs (AMD EPYC).", "Together these used 5.7 vCPU-minutes."]}}